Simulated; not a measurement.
{"formula": "Nb4AuC2", "space_group": "Cmcm", "property": "orbital make-up of the electronic states", "method": {"name": "r²SCAN, with Löwdin's projections of the states", "program": "our DFT code", "known_error": "In our tests on 61 crystals, our DFT code and VASP agreed within 0.05 eV on a centre and 1 point on a share nine times in ten, but another choice of orbitals often changes a share by 10 to 60% of itself, and typically moves a centre by 0.1 eV, or by 0.3 for an early metal's d and 0.7 for a metal's p."}, "notes": ["Our DFT code projects the states on free atoms' orbitals, made orthogonal by Löwdin's method, and our own script averages over energy, so counts and shares are approximate.", "A shell's centre is the mean energy of the middle 80% of its filled states, over all its element's atoms, and its marks are the means around their 10% and 90% points. Its count includes its share of the bonds, so a formally empty shell has one too.", "Energies are from the Fermi level, and states are counted down to −12 eV, or −17 for Nb 4d and C 2p. A shell may have gaps between its marks, so its centre is a mean and needn't be a level. Weight in a distant band can pull a mark far out, and the centre too.", "Densities of states are of both spins, and are converged to about 5%, except beside narrow peaks and in dips. Those at the Fermi level are averaged over about 0.1 eV, so beside a steep edge they take in its tail.", "The rest of the states lies in shells that aren't named, such as most elements' outer s, or in no orbital, as between the atoms. Most metals' empty p shells aren't projected on, so their neighbours' counts and shares take in part of that weight.", "These states are calculated without spin–orbit coupling, which would split Au 5d."], "values": {"filled_shells": {"Nb 4d": {"electrons_per_atom": 4.1, "centre_eV": -3.11, "lower_mark_eV": -7.4, "upper_mark_eV": -0.7}, "Au 5d": {"electrons_per_atom": 9.4, "centre_eV": -5.61, "lower_mark_eV": -6.3, "upper_mark_eV": -3.7}, "C 2p": {"electrons_per_atom": 3.2, "centre_eV": -4.3, "lower_mark_eV": -6.0, "upper_mark_eV": -2.7}}, "states_at_the_fermi_level_per_eV_per_atom": 0.41, "mean_states_per_eV_per_atom_in_ranges_from_the_fermi_level": {"−1.5 to 0 eV": 0.49, "−0.3 to 0 eV": 0.35, "0 to 0.3 eV": 0.44, "0 to 1.5 eV": 0.59}, "shares_at_the_fermi_level_percent": {"Nb 4d": 81, "Au 5d": 5, "C 2p": 5, "the rest": 9}, "states_at_the_fermi_level_per_eV_per_atom_of_its_element": {"Nb 4d": 0.58, "Au 5d": 0.16, "C 2p": 0.066}}, "structure": {"cell": {"a": 3.29, "b": 10.858, "c": 11.361}, "sites": [["Nb", "4a", 0, 0, 0], ["Nb", "4c", 0, 0.4118, 0.25], ["Nb", "8f", 0, 0.2544, 0.6018], ["Au", "4c", 0, 0.1103, 0.25], ["C", "8f", 0, 0.3681, 0.0601]], "relaxed_in": "r²SCAN", "starting_structure": "a calculated one from the Alexandria database"}, "ground_state": {"method": "r²SCAN", "program": "our DFT code", "energy_above_hull_meV_per_atom": 31, "magnetic_order": "none"}, "notes_on_the_results": {"notes": ["Within 1.5 eV of the Fermi level the density of states, per eV and atom and averaged over about 0.1 eV, is highest (0.72) at +1.20 eV. Within 1.5 eV of the Fermi level it is lowest (0.35) at −0.25 eV."]}, "run_times": {"this_property": ["Our DFT code, r²SCAN single point with density of states (14 atoms, 363 k-points, 2,646-point k-mesh for the density of states): 49 s on 16 vCPUs (AMD EPYC)."]}}